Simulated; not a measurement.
{"material": "amorphous SiO₂/largely crystalline HfO₂ with an oxide layer of 50% Ag and 50% Tl", "family": "dipole layers between amorphous silica and largely crystalline hafnia", "design": {"dopant": "Ag", "codopant": "Tl", "share": 50}, "added_cations_1e14_per_cm2": {"Ag": 3.63, "Tl": 3.63}, "method": "Learned potentials made this structure. NEP89 quenched the two films, and PET-MAD relaxed them, and then, with every mass set to 25 u, melted the middle of the stack at 5000 K, held it at 3200 K for 4.5 ps, cooled it to 1400 K in 9 ps and then to 100 K, and relaxed it. r²SCAN at 500 eV (PAW, Γ point, dipole correction) then relaxed it for up to 12 steps, towards 0.12 eV/Å. Atoms tagged 0 stayed where the potentials put them, and those tagged 2 moved as one body. The undoped stacks' and crystalline oxides' values were calculated beforehand in the DFT code, with the same PAW files. A threshold shift is the vacuum step of a blank, which is the same stack with a layer of HfO₂, less this stack's.", "check_against_measurements": "This method missed its check: for six elements, differences between mean shifts were 0.32 V off, where 0.25 was allowed and predicting no change gives 0.44. That supports a large change's direction, and not its size. The other quantities are unchecked. No measured shift was compared for Ag. No measured shift was compared for Tl.", "limits": "There is no silicon channel, gate metal or fixed charge, and the layer was put at the interface by hand. The potentials have no explicit long-range electrostatics. PET-MAD's energies favour large dipoles more than r²SCAN's do, so it probably exaggerates differences between layers. The slab's free faces can set its gap. The melt's height is fixed by an assumed volume for each oxide, which the added thickness mostly repeats.", "note": "This is one small glass. Its step scatters from glass to glass by 0.6 to 1.2 V, depending on the layer, so only the mean of many is a prediction. A state's shares are as the DFT code divides it among the atoms, and another division would give other shares.", "zero_of_the_shifts": "The blank only adds HfO₂ to HfO₂, which should shift nothing, yet its vacuum step lies 0.26 ± 0.05 V from that of the stack with no layer, for an unknown cause. So the zero of these shifts is unsure by about that much, and those from the blank were mostly more negative than the measured ones.", "threshold_shift_of_all_cells_V": {"mean": -0.949, "standard_error": 0.081, "cells": 123, "mean_from_the_stack_with_no_layer": -0.672}, "r2SCAN": {"vacuum_step_hafnia_less_silica_eV": -0.054, "slab_gap_eV": 2.636, "highest_filled_state_shares": {"O": 0.45, "Si": 0.0, "Hf": 0.03, "Tl": 0.03, "Ag": 0.49}, "lowest_empty_state_shares": {"O": 0.32, "Si": 0.01, "Hf": 0.03, "Tl": 0.25, "Ag": 0.38}, "threshold_shift_V": -1.439, "largest_force_left_eV_per_angstrom": 0.114, "dopants": {"Ag": {"effective_coordination_number": 2.11, "oxygen_bond_angstrom": 2.22, "share_of_its_oxygens_on_Si": 0.12, "share_of_its_oxygens_on_Hf": 0.88}, "Tl": {"effective_coordination_number": 2.71, "oxygen_bond_angstrom": 2.506, "share_of_its_oxygens_on_Si": 0.09, "share_of_its_oxygens_on_Hf": 1.0}}, "Si_O_Si_bridges": 47, "oxygens_on_one_Si": 2, "O_O_bonds": 0}, "HSE06_on_that_structure": {"vacuum_step_hafnia_less_silica_eV": -0.058, "slab_gap_eV": 3.482}, "structure_from_the_learned_potentials": {"cell_angstrom": [10.5, 10.5, 29.0], "elements": "O Si Si O O Si Si O O Si O O Si O O O O O Si O O O O O O O O O Si O O Si O O O Si Si O O O Si O O O Si O O Si O O Si Si Si O Si O O O O Si O O Si Si Si O Si Si O O O O Hf Hf O Hf Hf O O O Hf Hf O O O O O O O O O O Hf O O O Hf Hf Hf O O O O O O Hf O Hf O O O O O O O O O Hf Hf Hf O O O Hf O O O Hf O O Hf Hf Hf O O Hf O O Hf O O Hf O Hf Tl Ag O Tl O O Tl Ag Ag O Ag Tl", "tags": "100010111110100100110000101010101110111100001000010111000110101000100110121112112212122212122221121221112221121211222221211111121211212222111122111111111111", "positions_angstrom": [[10.249, 0.091, 10.001], [2.773, 7.508, 6.159], [5.548, 6.995, 6.963], [3.584, 1.217, 7.904], [2.566, 1.668, 10.405], [3.217, 6.475, 8.669], [10.396, 4.967, 10.66], [3.174, 3.239, 12.435], [4.329, 10.29, 10.135], [4.563, 10.072, 11.738], [8.143, 2.479, 9.403], [2.497, 7.604, 7.758], [2.514, 1.749, 12.066], [8.548, 8.969, 6.001], [0.393, 4.509, 6.738], [9.345, 8.734, 11.528], [6.854, 7.806, 7.475], [10.115, 5.268, 9.1], [3.858, 1.229, 9.5], [4.148, 8.513, 12.091], [9.142, 8.653, 8.571], [6.147, 5.694, 6.201], [2.276, 0.732, 5.772], [8.913, 0.657, 7.538], [1.441, 4.55, 10.971], [10.33, 0.14, 5.394], [1.13, 1.528, 12.768], [8.212, 4.478, 7.445], [8.93, 10.197, 10.874], [4.796, 1.503, 5.622], [9.268, 3.929, 11.229], [2.027, 4.667, 6.691], [3.013, 6.959, 10.197], [8.679, 0.534, 12.207], [5.076, 2.248, 9.886], [0.05, 9.358, 8.992], [5.342, 3.828, 9.64], [3.602, 0.598, 12.571], [6.072, 10.427, 12.195], [1.544, 7.945, 12.223], [6.69, 4.342, 6.902], [7.545, 0.778, 5.278], [4.416, 7.71, 6.007], [2.776, 3.269, 6.282], [7.204, 1.013, 12.691], [5.593, 3.934, 8.044], [2.401, 5.958, 5.723], [9.656, 5.201, 7.553], [9.346, 6.672, 6.942], [7.119, 2.48, 11.972], [8.824, 0.057, 6.006], [2.977, 4.56, 11.535], [0.178, 7.829, 11.308], [0.768, 8.199, 9.846], [1.202, 10.078, 6.099], [2.55, 5.073, 8.179], [4.798, 6.534, 8.323], [10.139, 6.325, 11.493], [4.069, 4.579, 10.318], [6.364, 1.635, 6.035], [6.688, 4.381, 10.382], [6.475, 1.238, 7.617], [7.839, 3.296, 10.772], [3.366, 1.736, 6.388], [7.773, 1.135, 8.6], [0.888, 9.844, 7.689], [3.014, 7.404, 11.743], [8.456, 7.984, 7.267], [6.737, 3.186, 5.79], [3.289, 5.923, 12.478], [7.686, 0.013, 9.827], [1.851, 8.677, 5.506], [6.194, 0.682, 18.439], [4.566, 2.167, 23.296], [4.177, 1.764, 18.623], [8.065, 3.266, 19.596], [1.094, 8.351, 19.468], [2.814, 1.018, 23.721], [1.004, 9.757, 18.019], [0.739, 7.117, 17.822], [2.812, 10.084, 22.193], [6.318, 10.082, 22.192], [9.709, 0.762, 16.317], [4.565, 3.42, 21.715], [4.604, 9.744, 18.006], [6.317, 8.71, 23.662], [9.816, 8.709, 23.673], [8.076, 8.672, 21.71], [8.106, 4.597, 18.014], [2.813, 6.271, 23.722], [8.796, 3.487, 15.099], [4.565, 0.695, 21.906], [9.813, 4.829, 22.198], [8.065, 5.947, 21.902], [6.316, 1.018, 23.72], [2.788, 9.853, 20.023], [8.03, 8.473, 19.54], [4.565, 7.417, 23.293], [4.673, 3.485, 19.553], [1.057, 8.671, 21.71], [8.068, 3.422, 21.713], [9.768, 9.818, 20.009], [6.305, 9.801, 20.097], [1.308, 1.707, 18.545], [1.064, 0.698, 21.904], [2.812, 4.83, 22.2], [4.564, 5.944, 21.907], [8.091, 1.853, 15.944], [6.401, 4.672, 20.055], [6.317, 3.459, 23.668], [9.77, 2.116, 19.872], [8.067, 0.698, 21.901], [7.957, 9.896, 18.115], [9.787, 7.309, 19.9], [1.064, 3.42, 21.717], [2.811, 8.71, 23.661], [6.315, 6.269, 23.72], [8.067, 2.165, 23.295], [6.315, 4.831, 22.197], [6.472, 5.801, 17.978], [4.566, 8.67, 21.71], [8.232, 7.164, 17.871], [2.537, 0.826, 16.091], [9.876, 0.63, 18.437], [6.118, 7.363, 19.25], [6.203, 1.329, 16.561], [9.805, 4.646, 20.074], [8.067, 7.417, 23.293], [2.92, 7.354, 19.289], [9.811, 3.457, 23.671], [9.786, 5.919, 18.412], [2.799, 0.398, 18.022], [1.062, 7.418, 23.294], [2.791, 4.2, 20.024], [9.812, 6.266, 23.722], [9.815, 10.079, 22.195], [9.815, 1.014, 23.722], [1.063, 5.946, 21.906], [4.475, 8.524, 19.626], [6.353, 2.158, 19.794], [8.157, 1.907, 18.024], [0.952, 3.372, 19.585], [2.815, 3.46, 23.672], [1.064, 2.164, 23.299], [2.618, 5.923, 17.064], [10.26, 2.66, 13.83], [7.203, 1.091, 14.258], [7.78, 8.586, 15.861], [0.662, 4.39, 17.857], [4.82, 4.66, 17.969], [7.816, 5.418, 14.174], [4.553, 6.019, 14.774], [1.152, 2.728, 16.247], [6.253, 6.275, 16.046], [4.515, 1.089, 15.216], [0.912, 9.978, 14.883]]}, "structure_after_r2SCAN": {"cell_angstrom": [10.5, 10.5, 29.0], "elements": "O Si Si O O Si Si O O Si O O Si O O O O O Si O O O O O O O O O Si O O Si O O O Si Si O O O Si O O O Si O O Si O O Si Si Si O Si O O O O Si O O Si Si Si O Si Si O O O O Hf Hf O Hf Hf O O O Hf Hf O O O O O O O O O O Hf O O O Hf Hf Hf O O O O O O Hf O Hf O O O O O O O O O Hf Hf Hf O O O Hf O O O Hf O O Hf Hf Hf O O Hf O O Hf O O Hf O Hf Tl Ag O Tl O O Tl Ag Ag O Ag Tl", "tags": "100010111110100100110000101010101110111100001000010111000110101000100110121112112212122212122221121221112221121211222221211111121211212222111122111111111111", "positions_angstrom": [[10.219, 0.085, 10.003], [2.773, 7.508, 6.159], [5.548, 6.995, 6.963], [3.584, 1.217, 7.904], [2.487, 1.726, 10.354], [3.217, 6.475, 8.669], [10.381, 4.96, 10.66], [3.151, 3.232, 12.402], [4.226, 10.301, 10.13], [4.428, 10.095, 11.743], [8.141, 2.475, 9.399], [2.497, 7.604, 7.758], [2.378, 1.799, 12.021], [8.548, 8.969, 6.001], [0.393, 4.509, 6.738], [9.309, 8.712, 11.493], [6.854, 7.806, 7.475], [10.115, 5.268, 9.1], [3.799, 1.25, 9.51], [4.093, 8.524, 12.089], [9.142, 8.653, 8.571], [6.147, 5.694, 6.201], [2.276, 0.732, 5.772], [8.913, 0.657, 7.538], [1.419, 4.53, 10.933], [10.33, 0.14, 5.394], [0.952, 1.72, 12.664], [8.212, 4.478, 7.445], [8.89, 10.179, 10.868], [4.796, 1.503, 5.622], [9.247, 3.926, 11.211], [2.027, 4.667, 6.691], [3.001, 6.979, 10.183], [8.575, 0.472, 12.208], [5.034, 2.252, 9.886], [0.05, 9.358, 8.992], [5.317, 3.827, 9.642], [3.391, 0.583, 12.524], [5.932, 10.488, 12.181], [1.508, 7.964, 12.216], [6.69, 4.342, 6.902], [7.545, 0.778, 5.278], [4.416, 7.71, 6.007], [2.776, 3.269, 6.282], [7.112, 1.005, 12.684], [5.593, 3.934, 8.044], [2.401, 5.958, 5.723], [9.656, 5.201, 7.553], [9.346, 6.672, 6.942], [7.093, 2.468, 11.951], [8.824, 0.057, 6.006], [2.948, 4.562, 11.518], [0.156, 7.822, 11.302], [0.755, 8.191, 9.837], [1.202, 10.078, 6.099], [2.55, 5.073, 8.179], [4.798, 6.534, 8.323], [10.128, 6.317, 11.486], [4.049, 4.596, 10.3], [6.364, 1.635, 6.035], [6.672, 4.372, 10.366], [6.475, 1.238, 7.617], [7.819, 3.292, 10.768], [3.366, 1.736, 6.388], [7.773, 1.135, 8.6], [0.888, 9.844, 7.689], [2.974, 7.402, 11.74], [8.456, 7.984, 7.267], [6.737, 3.186, 5.79], [3.208, 5.919, 12.444], [7.66, 0.002, 9.803], [1.851, 8.677, 5.506], [5.705, 0.99, 18.277], [4.055, 2.459, 23.18], [3.688, 2.067, 18.481], [7.572, 3.545, 19.492], [0.582, 8.662, 19.366], [2.304, 1.311, 23.604], [0.518, 10.056, 17.91], [0.206, 7.439, 17.701], [2.302, 10.377, 22.077], [5.807, 10.375, 22.075], [9.351, 1.134, 16.261], [4.054, 3.712, 21.598], [4.112, 10.047, 17.867], [5.807, 9.002, 23.545], [9.305, 9.002, 23.556], [7.565, 8.964, 21.594], [7.631, 4.867, 17.902], [2.302, 6.564, 23.606], [8.406, 3.723, 14.873], [4.055, 0.988, 21.79], [9.302, 5.122, 22.081], [7.554, 6.24, 21.786], [5.805, 1.31, 23.603], [2.29, 10.159, 19.9], [7.515, 8.789, 19.416], [4.054, 7.71, 23.177], [4.169, 3.778, 19.431], [0.546, 8.964, 21.594], [7.557, 3.714, 21.597], [9.259, 10.111, 19.889], [5.794, 10.116, 19.963], [0.845, 2.009, 18.492], [0.553, 0.991, 21.788], [2.301, 5.123, 22.084], [4.053, 6.237, 21.791], [7.712, 2.168, 15.85], [5.9, 4.964, 19.928], [5.806, 3.752, 23.552], [9.289, 2.422, 19.784], [7.556, 0.991, 21.785], [7.443, 10.183, 17.967], [9.29, 7.607, 19.803], [0.553, 3.713, 21.601], [2.3, 9.003, 23.545], [5.804, 6.562, 23.604], [7.556, 2.458, 23.179], [5.804, 5.124, 22.08], [5.995, 6.069, 17.888], [4.055, 8.962, 21.594], [7.725, 7.456, 17.791], [1.999, 1.141, 15.992], [9.418, 0.949, 18.354], [5.595, 7.667, 19.117], [5.763, 1.745, 16.405], [9.303, 4.943, 19.962], [7.556, 7.71, 23.176], [2.409, 7.669, 19.147], [9.3, 3.75, 23.555], [9.265, 6.223, 18.324], [2.309, 0.695, 17.923], [0.551, 7.711, 23.178], [2.295, 4.508, 19.906], [9.301, 6.558, 23.606], [9.304, 10.372, 22.079], [9.304, 1.307, 23.606], [0.552, 6.238, 21.79], [3.979, 8.835, 19.505], [5.853, 2.45, 19.65], [7.696, 2.179, 17.936], [0.463, 3.686, 19.489], [2.304, 3.753, 23.556], [0.553, 2.457, 23.183], [2.018, 6.284, 17.002], [10.0, 2.844, 13.709], [7.114, 1.084, 14.248], [7.224, 8.803, 15.719], [0.184, 4.716, 17.753], [4.353, 4.908, 17.819], [7.1, 5.497, 13.964], [3.961, 5.973, 15.104], [0.804, 3.122, 16.152], [5.884, 6.477, 15.932], [3.991, 1.515, 15.25], [0.403, 10.202, 14.895]]}, "run_times": ["melt and quench of 2 cells with the learned potential PET-MAD, 64 runs (156 atoms): 1,989 to 6,281 s each on 4 vCPUs (AMD EPYC, Intel Xeon).", "r²SCAN relaxation, 124 runs (156 atoms): 122 to 889 s each on 16 vCPUs (AMD EPYC, Intel Xeon).", "HSE06 single point, 4 runs (156 atoms): 450 to 810 s each on 16 vCPUs (AMD EPYC, Intel Xeon)."]}